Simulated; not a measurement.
{"formula": "Sr3Ga2As4", "space_group": "C2/c", "property": "surface energy and band edges", "of": {"face": "(0 0 1)", "terminations": ["half a plane of Sr, with GaAs at 1.17 Å beneath it as cut", "half a plane of Sr, with GaAs at 1.17 Å beneath it as cut"]}, "method": {"name": "r²SCAN+rVV10 on a slab, with HSE06 for the band edges that are marked so", "program": "dft", "known_error": "In our tests on ten faces, ionisation energies were on average 0.4 eV off in HSE06 and 0.8 in r²SCAN, and up to 1.1 and 1.7 too low (MgO), and seven faces' affinities 0.3 and 0.4 eV off on average, and up to 0.9 and 1.2; the surface energy is untested."}, "notes": ["The cut leaves half of one plane on each side, and a face that ends in a whole plane can have very different values.", "The cut breaks 9.9 Sr–As (3.05 to 3.51 Å) and 2.8 Ga–As (2.46 Å) bonds per nm², for the two new faces together.", "The slab's two sides end in the same planes, but their atoms may lie differently, so its energy and stress are their means, and any pair of numbers has one for each.", "The slab is bare and stoichiometric. A learned potential (PET-OMat) chose its cut and starting positions, from which r²SCAN+rVV10 relaxed it, with its middle held. A reconstruction may have been missed."], "caution": "Some of these results are doubtful; see the notes after them.", "structure": {"cell": {"a": 13.494, "b": 10.486, "c": 6.786, "beta": 90.34}, "sites": [["Sr", "4e", 0, 0.1003, 0.25], ["Sr", "8f", 0.1231, 0.3727, 0.9656], ["Ga", "8f", 0.2037, 0.1206, 0.583], ["As", "8f", 0.1169, 0.3249, 0.477], ["As", "8f", 0.1563, 0.0848, 0.9282]], "relaxed_in": "r²SCAN+rVV10", "starting_structure": "a calculated one from the Materials Project", "slab": {"atoms": 108, "thickness_A": 20.4, "surface_cell": {"a": 8.54, "b": 17.09, "gamma": 75.7}}}, "values": {"mean_surface_energy_J_per_m2": 0.71, "ionisation_energy_eV": [3.54, 3.5], "electron_affinity_eV": [2.48, 2.44], "ionisation_energy_hse06_eV": [3.64, 3.6], "electron_affinity_hse06_eV": [2.29, 2.25], "mean_tensile_surface_stress_averaged_over_directions_N_per_m": 0.4, "outer_atoms_move_out_from_slab_middle_A": [{"Sr": 0.0}, {"Sr": 0.03}]}, "ground_state": {"method": "r²SCAN+rVV10", "program": "dft", "energy_above_hull_meV_per_atom": 0, "magnetic_order": "none"}, "notes_on_the_results": {"notes": ["Another cut of this face, which the learned potential puts about as low or lower, wasn't calculated to the end or failed a check.", "The remaining notes are on the crystal's structure and ground state.", "At its size, the gap in r²SCAN+rVV10 is typically 20 to 40% too narrow, by our tests, and can be under half the real one."]}, "run_times": {"this_property": ["The learned potential PET-OMat, first guess at the structure, which DFT may not use (18 atoms): 8 s on 4 vCPUs (AMD EPYC).", "The learned potential PET-OMat, screening and relaxations of candidate slabs, 3 runs (at most 128 atoms): from 65 s (1 face) to 4.3 min (13 faces) on 16 vCPUs, summing to 7.2 min.", "r²SCAN+rVV10 relaxation in a fixed cell (72 atoms, 4 k-points, cell with vacuum, 5 steps): 88 s on 16 vCPUs (AMD EPYC).", "r²SCAN+rVV10 single point (72 atoms, 4 k-points, cell with vacuum): 61 s on 16 vCPUs (Intel Xeon).", "r²SCAN+rVV10 single point, 2 runs: 13 s (18 atoms, 32 k-points) and 48 s (36 atoms, 40 k-points) on 4 vCPUs (AMD EPYC 9R45).", "r²SCAN+rVV10 relaxation in a fixed cell, 6 runs (cell with vacuum): from 29 s (36 atoms, 6 k-points, 5 steps) to 4.7 min (108 atoms, 6 k-points, 6 steps) on 16 vCPUs (AMD EPYC), summing to 9.8 min.", "r²SCAN+rVV10 relaxation in a fixed cell (36 atoms, 6 k-points, cell with vacuum, 5 steps): 4 s on one H100 GPU.", "r²SCAN+rVV10 single point, 18 runs: from 14 s (36 atoms, 4 k-points, cell with vacuum) to 9.2 min (108 atoms, 28 k-points, cell with vacuum) on 16 vCPUs, summing to 29 min.", "r²SCAN+rVV10 single point, 2 runs (18 atoms): 15 s (3×3×3 k-mesh) and 20 s (36 k-points) on 4 vCPUs.", "r²SCAN+rVV10 single point with band energies, 4 runs (cell with vacuum): from 83 s (54 atoms, 9 k-points, bands at 20 k-points) to 9.5 min (108 atoms, 8 k-points, bands at 17 k-points) on 16 vCPUs (AMD EPYC), summing to 16 min.", "r²SCAN+rVV10 single point with band energies, 2 runs (18 atoms, bands at 1 k-point): 16 s (16 k-points) and 23 s (36 k-points) on 4 vCPUs (AMD EPYC).", "HSE06 single point with band energies (18 atoms, 36 k-points, bands at 3 k-points): 38 s on 32 vCPUs (AMD EPYC).", "HSE06 single point, 4 runs (cell with vacuum): from 58 s (36 atoms, 4 k-points) to 3.6 min (72 atoms, 2 k-points) on 16 vCPUs (AMD EPYC), summing to 8.3 min.", "Together these used 20 vCPU-hours and 4 s of an H100.", "These runs were for 5 cuts of its faces together."]}}